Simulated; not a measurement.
{"formula": "Ta2FeB2", "space_group": "P4/mbm", "property": "plasma frequency and Fermi velocity", "method": {"name": "r²SCAN", "program": "The DFT code and BoltzTraP2 26.3.1", "known_error": "In our tests on 28 metals, its plasma frequencies missed the measured ones by 13% in the median and were mostly too high, most of all in the magnets Fe and FeSn, at 1.7 and 2.6 times the measured."}, "notes": ["BoltzTraP2 interpolated the bands from 1784 irreducible k-points. The sums over the Fermi surface are at 300 K, without spin–orbit coupling. The plasma frequency is Drude's, unscreened. All electrons are taken to have one mean free path λ, which isn't calculated. Correlations that make electrons heavier are left out.", "These are the figures of the magnetic order that is given, and can change much with that order.", "The remaining notes are on the crystal's structure and ground state.", "r²SCAN can give a metal moments that are too large, or that the real one lacks, and can choose the wrong order."], "values": {"plasma_frequency_eV": 3.25, "rms_fermi_velocity_1e5_m_per_s": 3.64, "resistivity_times_mean_free_path_1e-16_ohm_m2": 18.8, "lowest_plasma_frequency_eV": 3.23, "highest_plasma_frequency_eV": 3.26, "resistivity_times_mean_free_path_along_best_axis_1e-16_ohm_m2": 18.6, "resistivity_times_mean_free_path_along_worst_axis_1e-16_ohm_m2": 19.3}, "structure": {"cell": {"a": 5.884, "c": 3.252}, "sites": [["Ta", "4g", 0.1811, 0.6811, 0], ["Fe", "2b", 0, 0, 0.5], ["B", "4h", 0.3916, 0.8916, 0.5]], "relaxed_in": "r²SCAN", "starting_structure": "a calculated one from the Materials Project"}, "ground_state": {"method": "r²SCAN", "program": "dft", "energy_above_hull_meV_per_atom": 0, "magnetic_order": "antiferromagnetic"}, "notes_on_the_results": {"notes": ["The plasma frequency is 3.26 eV in the ab plane and 3.23 along c, with a root mean square of 3.25.", "The resistivity times λ is 18.6 × 10⁻¹⁶ Ω m² in the ab plane and 19.3 along c, with a harmonic mean of 18.8."]}, "run_times": {"this_property": ["r²SCAN single point with band energies, 8 runs (10 atoms, 784 k-points, spin-polarised): from 14 s (bands at 100 k-points) to 58 s (bands at 651 k-points) on 16 vCPUs (AMD EPYC), summing to 4.2 min.", "BoltzTraP2, band interpolation and Boltzmann transport, 4 runs (10 atoms, 8 bands): from 3 s (100 irreducible k-points) to 13 s (1,784 irreducible k-points) on 4 vCPUs (AMD EPYC), summing to 23 s.", "Together these used 68 vCPU-minutes."]}}